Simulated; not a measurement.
{"what": "The passage of one In atom through monolayer h-BN with a single B vacancy whose 3 rim atoms are replaced by O.", "series": ["Metals through monolayer h-BN with a single B vacancy whose 3 rim atoms are replaced by O (the metal changes)", "In through openings in monolayer h-BN (the opening changes)"], "method": "Plane-wave PAW DFT in our DFT code, with a smooth cutoff about 540 eV, Gaussian smearing of 0.01 eV, a dipole correction and a search for lower electronic states at each minimum and top. Structures, and every value that names no other method, are from r²SCAN+rVV10 on Γ alone, at its own lattice constant. The values of HSE06+rVV10, rev-vdW-DF2, RPBE are single points at those structures, and not their own minima or saddles. HSE06's rVV10 has our DFT code's own fitted damping. RPBE has no dispersion. The periodic cell is neutral, with one guest, and the sheet free-standing, with no substrate, metal film or field. Energies are static, with no zero-point or thermal terms, and with collinear spin and no spin–orbit coupling.", "search": "The learned potential PET-MAD-S 1.6 proposed the structures: it dropped the atom on up to ten spots of each face (or of one, where they're alike) and put it at 16 random places in the sheet, all within 2.3 Å of the defect's middle, and relaxed 8 ways through, of which 1 had its minima relaxed in DFT. The minima and tops given here were then relaxed in r²SCAN+rVV10, with every atom free and the cell fixed, the tops by a climbing elastic band. The atom was also dropped into the widest channel in r²SCAN+rVV10 itself. The path is the lowest over all those hops, which may be joined through copies by symmetry. Hops that looked far lower than the highest weren't climbed. No path was tried on which the atom stays behind in place of one of the sheet's, so a lower route may exist.", "lab_check": "The barriers are unchecked, as we found no measured one for a metal's passage through a known opening. Against related measurements, mostly on supported sheets or bulk crystals, r²SCAN+rVV10 missed two of our marks. Taking a top under the free atom's energy plus 0.3 eV as passable, it gave 4 of 5 reported outcomes (3 of them inferred with DFT's help), but not the only one that was blocked, Au at bilayer silica. For K on graphene it gave a binding 46% (0.46 eV) stronger, and a height just over 7% lower, than those on graphite, against marks of 25% and 7%. It met our marks on 6 bond lengths in graphene's holes (1.2% off on average; 4 are EXAFS fits of N-doped carbon powders) and on adatoms' sites and magnetism (5 of 6 right, but not Co's site).", "known_errors": "The search can miss a lower path or minimum. A second one, with other random starts and twice the effort, moved 5 of 58 random cases' barriers by over 0.1 eV: one down by 0.4 eV (53%), and four up by 8 to 14%. Another learned potential led DFT to a barrier over 0.1 eV lower in 2 of 27 (by 4 to 5%), and to such a deeper minimum in 1 of 28 (by 7% of its binding). Cells about twice as large moved 10 barriers by 0.05 eV on average (1.5% of their mean, but 45% of the smallest), and their binding energies by up to 7%, though the cases that depend most on the k-mesh weren't among them. In 4 cases VASP, on the same structures, differed by up to 0.02 eV in the barrier (at most 8%) and up to 0.13 eV in the binding energy (29% of that one).", "definitions": "A minimum counts if the guest has pulled none of the sheet's atoms from its place and lies within 3.1 Å of the defect's axis, or else only where no other was found. A landing is the lowest such one that an atom dropped from that side relaxed into, which can lie within the sheet, or at which the proposed paths stopped at over 0.5 Å from the middle on that side, if the way from there has the same top. A barrier is the path's top over that landing, so it leaves out the energy to get away again afterwards. The binding energy is the free atom's and the empty sheet's, less that of the deepest minimum that counts, which needn't lie on the path. A height is over the sheet's middle plane, as that lies about the atom. The solid metal is tetragonal In.", "empty_sheet": {"cell": "O3B35N33", "unstrained_lattice_constant_A": 2.499, "faces_are_alike": true, "widest_straight_channel_radius_to_the_nuclei_A": 1.54, "buckling_A": 0.01, "cell_moment_muB": {"r²SCAN+rVV10": 0.0, "HSE06+rVV10": 0.0, "rev-vdW-DF2": 0.0, "RPBE": 0.0}, "highest_filled_and_lowest_empty_level_from_the_upper_vacuum_eV": {"r²SCAN+rVV10": [-6.14, -0.83], "HSE06+rVV10": [-6.69, -1.02]}, "about": "This is the lowest form that was found from starts near the plain cut. One whose atoms have hopped to other sites could be lower.", "largest_move_as_the_opening_relaxed_A": 0.1}, "free_atom_moment_muB": {"r²SCAN+rVV10": 1.0, "HSE06+rVV10": 1.0, "rev-vdW-DF2": 1.0, "RPBE": 1.0}, "energies": {"barrier_from_above_eV": {"r²SCAN+rVV10": 4.86, "HSE06+rVV10": 4.99, "rev-vdW-DF2": 4.88, "RPBE": 4.92}, "binding_energy_eV": {"r²SCAN+rVV10": 0.49, "HSE06+rVV10": 0.43, "rev-vdW-DF2": 0.42, "RPBE": -0.07}, "top_over_the_free_atom_eV": {"r²SCAN+rVV10": 4.36, "HSE06+rVV10": 4.56, "rev-vdW-DF2": 4.46, "RPBE": 4.99}, "deepest_minimum_over_the_solid_metal_eV": {"r²SCAN+rVV10": 2.15}, "top_over_the_solid_metal_eV": {"r²SCAN+rVV10": 7.01}, "deepest_minimum_over_an_adatom_on_the_perfect_sheet_eV": {"r²SCAN+rVV10": -0.17, "HSE06+rVV10": -0.13, "rev-vdW-DF2": -0.13, "RPBE": -0.03}, "top_over_an_adatom_on_the_perfect_sheet_eV": {"r²SCAN+rVV10": 4.68, "HSE06+rVV10": 4.87, "rev-vdW-DF2": 4.75, "RPBE": 4.89}}, "agreement": {"barrier_from_above": "The 4 functionals span 0.13 eV (3% of r²SCAN+rVV10's value), and agree on the sign.", "binding_energy": "The 4 functionals span 0.56 eV (114% of r²SCAN+rVV10's value), and differ in sign.", "top_over_the_free_atom": "The 4 functionals span 0.63 eV (14% of r²SCAN+rVV10's value), and agree on the sign."}, "rates": {"about": "log₁₀ of the passages a second of an atom at the upper landing, by Arrhenius's law with an assumed, and not calculated, attempt frequency of 10¹³ per second. It leaves out getting away on the far side, and the atom's leaving by easier ways.", "at_100_C": {"r²SCAN+rVV10": -52.6, "HSE06+rVV10": -54.4, "rev-vdW-DF2": -52.9, "RPBE": -53.4, "spread_in_decades": 1.8}, "at_400_C": {"r²SCAN+rVV10": -23.4, "HSE06+rVV10": -24.4, "rev-vdW-DF2": -23.5, "RPBE": -23.8, "spread_in_decades": 1.0}}, "landing_from_above": {"height_A": 2.55, "nearest_neighbours_A": {"O": [2.83, 2.84]}, "guest_hirshfeld_moment_muB": 0.76, "guest_bader_charge_e": 0.09, "largest_move_of_a_sheet_atom_A": 0.18, "cell_moment_muB": {"r²SCAN+rVV10": 1.0, "HSE06+rVV10": 1.0, "rev-vdW-DF2": 1.0, "RPBE": 1.0}, "highest_filled_and_lowest_empty_level_from_the_upper_vacuum_eV": {"r²SCAN+rVV10": [-2.72, -2.06], "HSE06+rVV10": [-2.86, -1.9]}}, "top_of_the_path": {"height_A": -0.12, "nearest_neighbours_A": {"B": [2.06, 2.33], "O": [2.11, 2.21, 2.26]}, "guest_hirshfeld_moment_muB": 0.41, "guest_bader_charge_e": 0.92, "sheet_bonds_opened": ["B–O from 1.37 to 3.21 Å"], "largest_move_of_a_sheet_atom_A": 2.4, "cell_moment_muB": {"r²SCAN+rVV10": 1.0, "HSE06+rVV10": 1.0, "rev-vdW-DF2": 1.0, "RPBE": 1.0}, "highest_filled_and_lowest_empty_level_from_the_upper_vacuum_eV": {"r²SCAN+rVV10": [-2.76, -1.7], "HSE06+rVV10": [-2.96, -1.61]}, "energy_of_bending_the_sheet_alone_eV": 7.08}, "path": {"about": "From above to below, in r²SCAN+rVV10. Energies count from the landing from above, and the images' include the smearing's entropy.", "steps": [{"minimum_eV": 0.0, "height_A": 2.55, "nearest_neighbours_A": {"O": [2.83, 2.84]}}, {"hop": "climbed", "top_eV": 4.86, "images_height_A": [2.55, 2.2, 2.11, 1.53, -0.12, -1.53, -2.02, -2.47, -2.55], "images_eV": [0.0, 0.76, 2.14, 2.54, 4.86, 3.13, 0.89, 0.12, 0.0], "images_cell_moment_muB": [1.0, 1.0, 1.0, 1.0, 1.0, 1.0, 1.0, 1.0, 1.0]}, {"minimum_eV": 0.0, "height_A": -2.55, "nearest_neighbours_A": {"O": [2.83, 2.84]}}], "crosses_this_far_from_the_axis_A": 0.8}, "structures": {"about": "Cartesian positions in Å, from r²SCAN+rVV10, of the guest and of 24 of the sheet's atoms about its way.", "cell": [[14.996, 0.0, 0.0], [-7.498, 12.987, 0.0], [0.0, 0.0, 14.0]], "empty": ["O 1.34 -0.77 0.00", "B -1.22 2.17 0.00", "O 0.00 1.54 0.00", "N -1.25 3.62 0.00", "B 1.27 -2.14 0.00", "N 2.51 -2.89 0.00", "B 2.49 -0.03 0.00", "N 3.76 -0.73 0.00", "B 1.22 2.17 0.00", "N 2.46 1.42 0.00", "B 0.00 4.34 0.00", "N 1.25 3.62 0.00", "B 3.76 -2.17 0.00", "B -5.00 0.00 0.00", "N -3.76 -0.73 0.00", "B -3.76 -2.17 0.00", "N -2.51 -2.89 0.00", "B -2.49 -0.03 0.00", "O -1.34 -0.77 0.00", "B -3.72 2.15 0.00", "N -2.46 1.42 0.00", "B 0.00 -4.30 0.00", "B -1.27 -2.14 0.00", "N 0.00 -2.84 0.00"], "landing_from_above": ["In -0.11 0.06 2.58", "O 1.34 -0.77 -0.19", "B -1.22 2.18 0.11", "O 0.00 1.54 0.17", "N -1.25 3.62 0.05", "B 1.28 -2.14 -0.08", "N 2.51 -2.89 -0.06", "B 2.49 -0.03 -0.08", "N 3.76 -0.73 -0.05", "B 1.23 2.18 0.05", "N 2.46 1.42 -0.02", "B 0.00 4.34 0.03", "N 1.25 3.62 0.02", "B 3.76 -2.17 -0.05", "B -5.00 0.00 0.02", "N -3.76 -0.73 0.04", "B -3.76 -2.17 0.02", "N -2.51 -2.89 0.01", "B -2.50 -0.03 0.10", "O -1.33 -0.78 0.16", "B -3.72 2.15 0.04", "N -2.46 1.42 0.07", "B 0.00 -4.30 -0.03", "B -1.27 -2.15 0.04", "N 0.00 -2.84 -0.03"], "top_of_the_path": ["In -0.69 -0.37 0.43", "O 1.38 -0.85 -0.32", "B -1.33 2.29 0.63", "O -0.03 1.63 0.67", "N -1.27 3.67 0.30", "B 1.32 -2.26 -0.50", "N 2.57 -2.94 -0.55", "B 2.52 -0.06 -0.15", "N 3.77 -0.75 -0.23", "B 1.22 2.19 0.31", "N 2.42 1.38 0.08", "B 0.00 4.36 0.18", "N 1.25 3.61 0.20", "B 3.80 -2.20 -0.38", "B -5.00 0.00 0.35", "N -3.78 -0.70 0.66", "B -3.69 -2.14 0.35", "N -2.46 -2.90 0.07", "B -2.77 0.17 1.33", "O -1.92 -0.21 2.26", "B -3.77 2.22 0.35", "N -2.56 1.57 0.75", "B 0.04 -4.39 -0.51", "B -1.15 -2.32 -0.04", "N 0.07 -2.96 -0.52"]}, "run_times": ["relaxation with r²SCAN+rVV10 in our DFT code (2 atoms): 4 s on 8 vCPUs (AMD EPYC).", "starting structures, relaxed by the learned potential PET-MAD-S 1.6 (71 atoms): 59 s on 4 vCPUs (AMD EPYC).", "r²SCAN+rVV10 relaxations in our DFT code, with searches for lower electronic states, 7 runs (71 to 72 atoms): 30 to 204 s each on 16 vCPUs (AMD EPYC).", "a search for resting places and paths, by the learned potential PET-MAD-S 1.6 (72 atoms): 1,075 s on 8 vCPUs (AMD EPYC).", "r²SCAN+rVV10 climbing elastic band in our DFT code, with a search for lower electronic states at its top (72 atoms): 1,032 s on 16 vCPUs (AMD EPYC).", "single points in our DFT code, with searches for lower electronic states, by r²SCAN+rVV10, rev-vdW-DF2, RPBE, 4 runs (1 to 72 atoms): 58 to 516 s each on 16 vCPUs (AMD EPYC).", "HSE06+rVV10 single point in our DFT code, started from r²SCAN+rVV10's, with searches for lower electronic states, 4 runs (1 to 72 atoms): 18 to 26 s each on one H200.", "single points in our DFT code, with searches for lower electronic states, by r²SCAN+rVV10 (71 atoms): 97 s on 16 vCPUs (AMD EPYC).", "r²SCAN+rVV10 relaxation of the solid metal in our DFT code (1 atoms): 36 s on 8 vCPUs (Intel Xeon)."]}